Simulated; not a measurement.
{"formula": "LaAg3Al", "space_group": "I4mm", "property": "optical response and colour of a metal", "method": {"name": "r²SCAN", "program": "dft", "known_error": "In our tests on 21 metals, its reflectance near 633 nm missed the measured one by 4 percentage points in the median, but by 19 to 28 in copper, TiN and AuAl₂, and in an earlier test by 38 in VN."}, "notes": ["The spectrum is that of independent particles, without local fields or spin–orbit coupling. The free electrons' damping isn't calculated, but taken as 0.1 eV. The transitions between bands are smeared by 0.1 eV, and their lifetimes, which would smooth peaks and dips, are left out.", "A reflectance is a flat surface's at normal incidence, and the colour is that of its mirror reflection in daylight. They and ε are means over polarisations. The film is free-standing and has that mean ε, and the sunlight is AM1.5G. The sphere is far smaller than the wavelength, and a value for a range is a mean over photon energy.", "r²SCAN puts the filled d bands of Ag too high, so any transitions from them begin too low, in a true metal by some tenths of an eV. r²SCAN misplaces the f levels of La, so the transitions from or to them are unreliable.", "The lowest plasmon is taken as the first energy at which ε₁ rises through zero with an ε₂ under 2, or under 5 if that zero is sharp. The strongest peak of energy loss can lie far higher. Over 8 eV ε₁ often grazes zero, so the plasmon can be many eV wide, and another zero could have counted. Its energy hasn't been tested against measurement."], "structure": {"cell": {"a": 4.37, "c": 11.489}, "sites": [["La", "2a", 0, 0, 0], ["Ag", "2a", 0, 0, 0.3957], ["Ag", "4b", 0, 0.5, 0.2416], ["Al", "2a", 0, 0, 0.6191]], "relaxed_in": "r²SCAN", "starting_structure": "a calculated one from the Alexandria database"}, "values": {"unscreened_plasma_energy_of_free_electrons_eV": 4.9, "polarisation_of_plasmon_and_onset": "none, as they are those of the mean ε", "lowest_plasmon_eV": 10.23, "interband_onset_eV": null, "reflectance_percent": {"450 nm": 55, "550 nm": 64, "633 nm": 67, "650 nm": 66}, "permittivity_at_633_nm": {"ε1": -11, "ε2": 13}, "interband_ε2": {"0.5 eV": 90, "0.75 eV": 59, "1 eV": 33, "1.25 eV": 30, "1.5 eV": 12, "2 eV": 12, "3 eV": 5.1, "5 eV": 7.0}, "plasmonic_quality_−ε1/ε2_at_633_nm": 0.83, "colour_CIELAB": {"L*": 84, "a*": -1, "b*": 8, "C*": 8}, "sunlight_absorbed_by_an_opaque_piece_percent": 30, "daylight_through_a_10_nm_film_percent": 38, "width_of_hyperbolic_range_eV": 0.0, "absorption_of_a_small_sphere_in_water_um2_per_um3": {"400 to 700 nm": 33, "700 to 1350 nm": 4.5}, "mean_interband_ε2_from_800_to_2500_nm": 42}, "ground_state": {"method": "r²SCAN", "program": "dft", "energy_above_hull_meV_per_atom": 86, "magnetic_order": "none"}, "notes_on_the_results": {"notes": ["The mean ε₁ first rises through zero at 3.50 eV, but with an ε₂ of 4.8 that is too damped to count as a plasmon. With such a loss a zero counts only if its width is under a fifth of its energy, and this one's width is 1.95 eV. The lowest zero that is sharp, or has little loss, is the plasmon at 10.23 eV.", "Up to 8 eV, the mean ε₂ of the transitions between bands has a local peak of 7.2 at 4.3 eV. It is already over 1 at 0.3 eV, the lowest energy that is looked at, so no onset is given. A clear window, in which it stays under 1 just above the plasmon, is looked for only where the plasmon lies under 5 eV.", "At 633 nm, depending on the polarisation, it reflects 68% across c and 65% along c, a contrast of 3 points.", "Between 0.5 and 5 eV, a small sphere of it in water absorbs with its most prominent peak at 3.28 eV, where its cross-section for each volume is 57 μm² per μm³ and ε is −2.5 + 4.9i for the polarisation that absorbs most. By 5 eV that cross-section has risen further, to 72. The sphere's plasmon needs ε₁ near −3.5 and a small ε₂.", "From 4.08 eV to 5.02 eV, ε₁ is negative for one polarisation and positive for another, and that is the widest of several such stretches. But to count as hyperbolic it has to be larger in size than ε₂ in both, and no such range is 0.05 eV wide. Within that stretch it comes nearest at 4.40 eV, where ε is −1.4 + 6.2i across c and 3.0 + 8.6i along c."]}, "run_times": {"this_property": ["r²SCAN single point with independent-particle optics (5 atoms, 576 k-points, 82 bands, k·p interpolation between the k-points): 46 s on 4 vCPUs (AMD EPYC)."]}}